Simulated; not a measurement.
{"material": "amorphous SiO₂/largely crystalline HfO₂ with an oxide layer of 75% Sm and 25% Ga", "family": "dipole layers between amorphous silica and largely crystalline hafnia", "design": {"dopant": "Sm", "codopant": "Ga", "share": 25}, "added_cations_1e14_per_cm2": {"Ga": 1.81, "Sm": 5.44}, "method": "Learned potentials made this structure. NEP89 quenched the two films, and PET-MAD relaxed them, and then, with every mass set to 25 u, melted the middle of the stack at 5000 K, held it at 3200 K for 4.5 ps, cooled it to 1400 K in 9 ps and then to 100 K, and relaxed it. r²SCAN in our DFT code at 500 eV (PAW, Γ point, dipole correction) then relaxed it for up to 12 steps, towards 0.12 eV/Å. Atoms tagged 0 stayed where the potentials put them, and those tagged 2 moved as one body. The undoped stacks' and crystalline oxides' values were calculated beforehand in our DFT code, with the same PAW files. A threshold shift is the vacuum step of a blank, which is the same stack with a layer of HfO₂, less this stack's. The learned potential is poor for open 4f shells, so it melted Y in place of Sm, and only the DFT relaxation tells the two apart. There Sm is trivalent, with its 4f electrons held in the core, so their levels are left out of the gap.", "check_against_measurements": "This method missed its check: for six elements, differences between mean shifts were 0.32 V off, where 0.25 was allowed and predicting no change gives 0.44. That supports a large change's direction, and not its size. The other quantities are unchecked. No measured shift was compared for Ga. No measured shift was compared for Sm.", "limits": "There is no silicon channel, gate metal or fixed charge, and the layer was put at the interface by hand. The potentials have no explicit long-range electrostatics. PET-MAD's energies favour large dipoles more than r²SCAN's do, so it probably exaggerates differences between layers. The slab's free faces can set its gap. The melt's height is fixed by an assumed volume for each oxide, which the added thickness mostly repeats.", "note": "This is one small glass. Its step scatters from glass to glass by 0.6 to 1.2 V, depending on the layer, so only the mean of many is a prediction. A state's shares are as our DFT code divides it among the atoms, and another division would give other shares.", "caution": "Some of these results are doubtful; see the notes after them.", "zero_of_the_shifts": "The blank only adds HfO₂ to HfO₂, which should shift nothing, yet its vacuum step lies 0.26 ± 0.05 V from that of the stack with no layer, for an unknown cause. So the zero of these shifts is unsure by about that much, and those from the blank were mostly more negative than the measured ones.", "threshold_shift_of_all_cells_V": {"mean": -0.354, "standard_error": 0.072, "cells": 126, "mean_from_the_stack_with_no_layer": -0.102}, "r2SCAN": {"vacuum_step_hafnia_less_silica_eV": -1.778, "slab_gap_eV": 3.959, "highest_filled_state_shares": {"Si": 0.02, "O": 0.95, "Hf": 0.01, "Sm": 0.03, "Ga": 0.0}, "lowest_empty_state_shares": {"Si": 0.0, "O": 0.39, "Hf": 0.6, "Sm": 0.0, "Ga": 0.0}, "threshold_shift_V": 0.537, "largest_force_left_eV_per_angstrom": 0.136, "dopants": {"Ga": {"effective_coordination_number": 3.98, "oxygen_bond_angstrom": 1.854, "share_of_its_oxygens_on_Si": 0.25, "share_of_its_oxygens_on_Hf": 0.5}, "Sm": {"effective_coordination_number": 4.93, "oxygen_bond_angstrom": 2.313, "share_of_its_oxygens_on_Si": 0.52, "share_of_its_oxygens_on_Hf": 0.48}}, "Si_O_Si_bridges": 40, "oxygens_on_one_Si": 16, "O_O_bonds": 0}, "structure_from_the_learned_potentials": {"cell_angstrom": [10.5, 10.5, 29.0], "elements": "Si Si O O O O Si Si O Si Si Si O O Si O O O O O Si Si Si O Si Si O O Si Si O Si O O O O O Si Si O O O O O O O O O O O Si O Si O O O Si O O O Si O O O O O O O O Si Si O O O O O Hf Hf Hf O O O Hf O O O O O Hf O Hf O Hf O O O O Hf O O Hf O Hf Hf Hf O O Hf Hf O Hf O O O O O Hf O O O O O Hf Hf Hf O Hf O Hf O O O O O O Hf O O O O O Hf O Hf O Sm Sm O O Sm O Ga O O Ga O O O Sm Sm O O O Sm", "tags": "11101110100010000010101010011111000100001110011001001010010111100110010111211111121212222121212112221222111211222212111221212112221111222222112111111111111111111111", "positions_angstrom": [[3.726, 9.556, 12.576], [8.113, 1.05, 9.127], [2.032, 5.752, 9.557], [2.651, 1.291, 7.174], [9.459, 1.238, 14.736], [9.933, 4.127, 15.09], [4.04, 7.905, 15.107], [8.625, 1.405, 6.064], [7.429, 5.443, 14.905], [2.862, 2.906, 7.104], [1.826, 6.92, 8.457], [10.411, 3.842, 6.015], [1.528, 1.928, 15.268], [6.499, 3.457, 7.338], [7.624, 4.631, 7.382], [4.256, 3.054, 6.183], [7.015, 5.874, 6.558], [8.949, 10.359, 5.642], [3.481, 9.061, 11.05], [7.37, 8.236, 5.516], [0.031, 0.299, 11.073], [3.783, 0.12, 7.211], [2.768, 4.359, 9.939], [3.461, 9.398, 6.18], [6.355, 6.329, 14.037], [7.291, 8.768, 8.722], [8.755, 1.414, 7.708], [5.425, 7.049, 15.185], [10.461, 7.905, 16.552], [8.155, 3.858, 10.168], [0.372, 6.36, 16.216], [4.405, 4.162, 12.521], [2.096, 7.242, 5.311], [6.136, 8.044, 7.832], [7.091, 1.838, 5.578], [3.959, 4.65, 11.023], [9.135, 4.276, 6.927], [0.604, 6.722, 5.798], [6.324, 7.329, 6.369], [3.176, 3.6, 8.563], [0.018, 4.26, 12.602], [10.041, 9.746, 12.224], [7.49, 2.372, 9.807], [7.843, 4.937, 8.946], [9.776, 2.42, 5.433], [7.521, 8.167, 10.187], [1.636, 8.328, 9.217], [1.421, 3.504, 6.598], [3.222, 7.095, 7.634], [5.091, 2.679, 12.324], [3.409, 7.758, 6.156], [8.639, 8.682, 7.763], [5.476, 1.391, 13.212], [4.869, 7.239, 5.647], [4.112, 9.347, 15.842], [10.0, 7.893, 5.533], [8.78, 8.806, 6.115], [1.437, 0.081, 10.267], [7.026, 10.352, 8.97], [7.772, 4.232, 11.667], [0.294, 3.294, 11.348], [3.146, 3.936, 13.559], [1.777, 3.389, 10.747], [5.224, 0.85, 6.987], [3.758, 9.966, 8.672], [9.776, 3.555, 10.117], [5.435, 5.243, 13.178], [0.204, 5.249, 5.178], [0.657, 6.54, 7.416], [2.594, 9.521, 9.775], [5.748, 2.313, 6.466], [9.245, 0.382, 10.091], [3.776, 0.154, 18.092], [6.276, 2.424, 20.116], [7.919, 2.456, 23.817], [3.389, 4.635, 18.613], [10.129, 7.6, 19.734], [5.029, 4.142, 19.658], [5.089, 7.794, 19.631], [6.333, 4.218, 18.152], [3.799, 8.211, 13.505], [2.669, 5.961, 23.81], [2.389, 9.329, 18.7], [10.36, 2.459, 23.76], [2.452, 4.478, 15.996], [7.921, 5.955, 23.812], [2.662, 9.46, 23.814], [10.314, 7.712, 21.803], [9.065, 7.708, 23.389], [1.222, 0.802, 18.227], [6.478, 9.456, 22.289], [1.023, 2.503, 20.141], [9.066, 0.705, 23.392], [0.905, 5.971, 20.114], [7.592, 4.203, 22.0], [7.534, 2.484, 16.223], [9.028, 9.356, 19.521], [3.812, 0.708, 23.39], [5.065, 0.706, 21.805], [7.594, 0.704, 22.004], [2.42, 2.58, 18.419], [5.065, 7.706, 21.803], [3.813, 7.709, 23.387], [3.815, 4.208, 23.391], [10.175, 0.76, 19.609], [6.326, 9.492, 20.05], [0.963, 3.991, 18.031], [1.229, 5.961, 22.284], [7.603, 9.484, 18.046], [5.793, 5.976, 20.169], [6.479, 5.955, 22.288], [7.593, 7.708, 22.002], [5.065, 4.207, 21.806], [10.316, 0.708, 21.804], [1.005, 9.464, 20.168], [10.362, 5.96, 23.757], [2.25, 5.883, 17.386], [3.755, 9.409, 20.171], [3.789, 2.346, 19.82], [2.343, 7.712, 21.995], [2.344, 0.711, 21.998], [3.403, 7.487, 18.474], [6.478, 2.454, 22.29], [4.931, 0.525, 16.445], [1.226, 9.461, 22.284], [9.003, 2.469, 19.86], [7.549, 2.52, 18.336], [10.357, 9.461, 23.759], [1.229, 2.46, 22.286], [2.668, 2.46, 23.815], [6.455, 7.796, 18.101], [6.235, 0.751, 18.135], [8.941, 6.088, 19.304], [8.936, 3.982, 17.864], [5.104, 9.456, 23.757], [9.066, 4.205, 23.387], [5.11, 2.456, 23.763], [5.111, 5.96, 23.763], [7.914, 9.457, 23.822], [2.344, 4.21, 22.0], [8.899, 7.999, 17.074], [10.146, 4.244, 19.586], [10.315, 4.206, 21.801], [4.945, 0.629, 19.76], [0.402, 9.022, 15.526], [7.719, 5.83, 17.317], [1.131, 5.122, 14.369], [0.154, 1.727, 11.884], [4.677, 1.553, 14.633], [10.161, 2.542, 16.41], [6.857, 10.098, 16.028], [3.118, 2.85, 15.188], [5.225, 10.372, 12.581], [7.085, 1.423, 13.5], [7.763, 0.96, 15.234], [7.074, 7.471, 13.148], [8.912, 0.837, 17.906], [2.611, 0.051, 13.077], [0.752, 0.155, 14.133], [7.748, 9.076, 12.01], [0.842, 7.981, 18.01], [3.811, 2.29, 16.864], [2.866, 7.015, 15.761], [8.344, 3.727, 13.692]]}, "structure_after_r2SCAN": {"cell_angstrom": [10.5, 10.5, 29.0], "elements": "Si Si O O O O Si Si O Si Si Si O O Si O O O O O Si Si Si O Si Si O O Si Si O Si O O O O O Si Si O O O O O O O O O O O Si O Si O O O Si O O O Si O O O O O O O O Si Si O O O O O Hf Hf Hf O O O Hf O O O O O Hf O Hf O Hf O O O O Hf O O Hf O Hf Hf Hf O O Hf Hf O Hf O O O O O Hf O O O O O Hf Hf Hf O Hf O Hf O O O O O O Hf O O O O O Hf O Hf O Sm Sm O O Sm O Ga O O Ga O O O Sm Sm O O O Sm", "tags": "11101110100010000010101010011111000100001110011001001010010111100110010111211111121212222121212112221222111211222212111221212112221111222222112111111111111111111111", "positions_angstrom": [[3.82, 9.724, 12.427], [8.1, 1.059, 9.115], [2.046, 5.768, 9.57], [2.651, 1.291, 7.174], [9.601, 1.247, 14.601], [10.06, 4.268, 15.009], [4.021, 8.038, 15.138], [8.625, 1.405, 6.064], [7.462, 5.59, 14.788], [2.862, 2.906, 7.104], [1.826, 6.92, 8.457], [10.411, 3.842, 6.015], [1.782, 1.94, 15.118], [6.499, 3.457, 7.338], [7.624, 4.631, 7.382], [4.256, 3.054, 6.183], [7.015, 5.874, 6.558], [8.949, 10.359, 5.642], [3.429, 8.998, 11.028], [7.37, 8.236, 5.516], [0.084, 0.336, 10.959], [3.783, 0.12, 7.211], [2.813, 4.383, 9.922], [3.461, 9.398, 6.18], [6.362, 6.478, 13.964], [7.291, 8.768, 8.722], [8.755, 1.414, 7.708], [5.39, 7.156, 15.119], [10.611, 7.974, 16.389], [8.189, 3.866, 10.139], [0.344, 6.367, 16.292], [4.559, 4.237, 12.414], [2.096, 7.242, 5.311], [6.136, 8.044, 7.832], [7.091, 1.838, 5.578], [4.065, 4.673, 10.924], [9.135, 4.276, 6.927], [0.604, 6.722, 5.798], [6.324, 7.329, 6.369], [3.176, 3.6, 8.563], [0.063, 4.303, 12.513], [10.199, 9.74, 12.092], [7.5, 2.378, 9.811], [7.843, 4.937, 8.946], [9.776, 2.42, 5.433], [7.521, 8.16, 10.17], [1.611, 8.333, 9.196], [1.421, 3.504, 6.598], [3.222, 7.095, 7.634], [5.326, 2.786, 12.276], [3.409, 7.758, 6.156], [8.639, 8.682, 7.763], [5.654, 1.39, 13.015], [4.869, 7.239, 5.647], [4.017, 9.368, 16.143], [10.0, 7.893, 5.533], [8.78, 8.806, 6.115], [1.468, 0.144, 10.128], [7.026, 10.352, 8.97], [7.803, 4.299, 11.608], [0.34, 3.321, 11.284], [3.301, 4.007, 13.435], [1.842, 3.415, 10.744], [5.224, 0.85, 6.987], [3.758, 9.966, 8.672], [9.809, 3.552, 10.054], [5.493, 5.401, 13.06], [0.204, 5.249, 5.178], [0.657, 6.54, 7.416], [2.587, 9.516, 9.736], [5.748, 2.313, 6.466], [9.24, 0.384, 10.061], [3.748, 0.614, 18.013], [6.558, 2.54, 19.901], [8.237, 2.568, 23.584], [3.634, 4.695, 18.401], [10.414, 7.734, 19.516], [5.288, 4.257, 19.433], [5.355, 7.862, 19.399], [6.539, 4.29, 17.911], [3.824, 8.569, 13.595], [2.987, 6.073, 23.578], [2.705, 9.395, 18.372], [10.679, 2.571, 23.527], [2.51, 4.587, 15.852], [8.239, 6.067, 23.579], [2.98, 9.572, 23.582], [10.633, 7.824, 21.57], [9.384, 7.82, 23.157], [1.248, 1.04, 17.906], [6.797, 9.568, 22.057], [1.329, 2.57, 19.954], [9.384, 0.817, 23.159], [1.248, 6.106, 19.8], [7.91, 4.315, 21.767], [7.692, 2.562, 15.985], [9.298, 9.463, 19.374], [4.131, 0.819, 23.157], [5.383, 0.818, 21.572], [7.912, 0.816, 21.771], [2.692, 2.622, 18.268], [5.384, 7.817, 21.57], [4.131, 7.821, 23.154], [4.133, 4.32, 23.158], [10.402, 0.845, 19.398], [6.615, 9.618, 19.828], [1.199, 4.073, 17.905], [1.547, 6.073, 22.051], [7.792, 9.616, 17.933], [6.097, 6.069, 19.944], [6.797, 6.067, 22.056], [7.911, 7.82, 21.769], [5.383, 4.319, 21.574], [10.634, 0.819, 21.571], [1.363, 9.585, 19.902], [10.68, 6.072, 23.524], [2.353, 5.904, 17.359], [4.087, 9.5, 19.821], [4.062, 2.518, 19.699], [2.661, 7.824, 21.763], [2.662, 0.823, 21.765], [3.607, 7.502, 18.333], [6.796, 2.565, 22.057], [5.029, 0.645, 16.305], [1.544, 9.573, 22.052], [9.278, 2.551, 19.649], [7.754, 2.625, 18.122], [10.675, 9.573, 23.526], [1.548, 2.572, 22.054], [2.986, 2.572, 23.583], [6.654, 7.902, 17.884], [6.339, 0.876, 17.929], [9.234, 6.2, 19.193], [9.141, 4.071, 17.724], [5.422, 9.568, 23.524], [9.384, 4.317, 23.154], [5.428, 2.568, 23.531], [5.43, 6.072, 23.53], [8.232, 9.569, 23.59], [2.662, 4.322, 21.767], [9.085, 8.216, 16.944], [10.374, 4.357, 19.397], [10.634, 4.318, 21.568], [5.147, 0.778, 19.571], [0.53, 8.852, 15.151], [7.998, 5.948, 17.056], [1.214, 5.404, 14.23], [0.187, 1.75, 11.795], [4.892, 1.418, 14.446], [10.424, 2.556, 16.289], [6.912, 10.175, 15.874], [3.244, 3.027, 15.04], [5.35, 10.432, 12.266], [7.269, 1.284, 13.265], [7.89, 0.974, 15.066], [7.062, 7.661, 13.141], [9.002, 0.893, 17.74], [2.817, 0.388, 12.769], [0.944, 0.172, 13.926], [7.795, 9.28, 11.947], [1.053, 8.202, 17.763], [4.114, 2.515, 16.605], [2.82, 7.094, 15.642], [8.41, 3.741, 13.655]]}, "notes_on_the_results": {"known_limit": "Where our DFT code holds a lanthanide's 4f shell in the core, it uses pslibrary's PAW files with an added f projector. That projector was set by agreement with VASP, so a repeat in VASP isn't wholly independent. "}, "run_times": ["melt and quench of 2 cells with the learned potential PET-MAD, 64 runs (164 atoms): 3,313 to 5,301 s each on 4 vCPUs (AMD EPYC, Intel Xeon).", "r²SCAN relaxation in our DFT code, 128 runs (164 atoms): 157 to 1,051 s each on 16 vCPUs (AMD EPYC, Intel Xeon).", "HSE06 single point in our DFT code, 4 runs (164 atoms): 526 to 1,251 s each on 16 vCPUs (AMD EPYC, Intel Xeon)."]}